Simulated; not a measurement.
{"formula": "Bi2Sb2Te3Se3", "space_group": "R3m", "property": "Seebeck coefficient against doping and temperature", "of": {"carriers": "electrons"}, "method": {"name": "Boltzmann equation at a constant relaxation time, on r²SCAN's bands with spin–orbit coupling and without rVV10", "program": "The DFT code and BoltzTraP2 26.3.1", "known_error": "In our tests on six undoped semimetals at 300 K, it had the wrong sign in four, and missed the measured coefficients by 9 to 177 μV/K. In later tests with the DFT code on ScAs and WSi₂, whose bands overlap by over 1 eV, it had the right signs, and missed their small coefficients by up to 7 μV/K. In our tests on 18 doped crystals with gaps under 1 eV in r²SCAN, it missed 76 measured coefficients by 24 μV/K in the median, and nine in ten by under 100. Our checks add no k-points between the lines that a note describes, so a value can occasionally be off by several times what they show, above all where many bands cross near an edge, as in a supercell."}, "notes": ["Each mass is that of one parabolic band with as many electrons and the same conductivity or Seebeck coefficient. Those are of the electrons alone, and count the undoped crystal's own among them.", "The values without an axis are for grains of all orientations side by side.", "While one sign of carrier conducts, the coefficient depends on how the relaxation time changes with energy, and not on its length. The second set of values has scattering in proportion to the density of states, which in doped crystals missed measurements by more, nearly always falling short, and sometimes had the wrong sign.", "Doping only moves the Fermi level in the static crystal's bands, which is crude at 10²¹ per cm³. Phonon drag and polarons are left out, and whether the crystal can be so doped or so heated isn't calculated.", "The remaining notes are on the crystal's structure and ground state.", "The ground state's two gaps alone don't show whether spin–orbit coupling has inverted the bands.", "Without spin–orbit coupling, the gap in r²SCAN+rVV10 of a compound of Pb, Bi or Po can be far wider than the real one, as it is in PbTe and Bi₂Te₃.", "With spin–orbit coupling a gap in r²SCAN+rVV10 is usually too narrow, unless the bands are inverted, so it needn't be nearer the real one than the gap without."], "caution": "Some of these results are doubtful; see the notes after them.", "values": {"net_doping_per_cm3": [1e+18, 1e+19, 1e+20, 1e+21], "seebeck_coefficient_microvolt_per_K": {"300 K": [-79, -176, -45, null], "600 K": [45, -18, -86, null], "900 K": [31, 10, -99, null]}, "seebeck_coefficient_with_scattering_by_density_of_states_microvolt_per_K": {"300 K": [-123, -154, -49, null], "600 K": [-118, -134, -69, null], "900 K": [-112, -114, -78, null]}, "seebeck_coefficient_by_axis_microvolt_per_K": {"a": {"300 K": [-107, -183, -47, null], "600 K": [13, -46, -89, null], "900 K": [2, -18, -106, null]}, "c": {"300 K": [80, -124, -8, null], "600 K": [233, 189, -16, null], "900 K": [228, 219, 23, null]}}, "conductivity_over_relaxation_time_1e18_per_ohm_m_s": {"300 K": [0.22, 0.78, 4.6, null], "600 K": [1.5, 1.6, 4.6, null], "900 K": [3.3, 3.3, 5.1, null]}, "conductivity_over_relaxation_time_by_axis_1e18_per_ohm_m_s": {"a": {"300 K": [0.28, 1.0, 6.6, null], "600 K": [1.9, 2.1, 6.7, null], "900 K": [4.3, 4.4, 7.2, null]}, "c": {"300 K": [0.097, 0.24, 0.54, null], "600 K": [0.66, 0.56, 0.55, null], "900 K": [1.3, 1.2, 0.78, null]}}, "undoped_seebeck_coefficient_microvolt_per_K": {"300 K": 38, "600 K": 53, "900 K": 33}, "undoped_seebeck_coefficient_with_scattering_by_density_of_states_microvolt_per_K": {"300 K": -45, "600 K": -115, "900 K": -112}, "undoped_seebeck_coefficient_by_axis_microvolt_per_K": {"a": {"300 K": 6, "600 K": 20, "900 K": 4}, "c": {"300 K": 195, "600 K": 237, "900 K": 229}}, "undoped_conductivity_over_relaxation_time_1e18_per_ohm_m_s": {"300 K": 0.2, "600 K": 1.5, "900 K": 3.3}, "undoped_conductivity_over_relaxation_time_by_axis_1e18_per_ohm_m_s": {"a": {"300 K": 0.25, "600 K": 1.9, "900 K": 4.3}, "c": {"300 K": 0.1, "600 K": 0.67, "900 K": 1.3}}, "undoped_carriers_of_each_sign_per_cm3": {"300 K": 1.3e+18, "600 K": 1.4e+19, "900 K": 3.9e+19}, "fermi_level_above_the_conduction_band_bottom_eV": {"300 K": [-0.05, 0.0, 0.14, null], "600 K": [-0.03, -0.01, 0.14, null], "900 K": [0.0, 0.01, 0.13, null]}, "conductivity_mass_in_electron_masses": {"300 K": [0.34, 0.37, 0.62, null], "600 K": [0.49, 0.5, 0.62, null], "900 K": [0.58, 0.59, 0.63, null]}, "seebeck_mass_in_electron_masses": {"300 K": [0.42, 0.4, 0.33, null], "600 K": [0.37, 0.37, 0.35, null], "900 K": [0.38, 0.38, 0.4, null]}, "highest_power_factor_over_relaxation_time_1e10_W_per_m_K2_s": {"300 K": 3.3, "600 K": 11, "900 K": 22}, "doping_at_that_power_factor_per_cm3": {"300 K": 6e+20, "600 K": 6e+20, "900 K": 7e+20}, "seebeck_coefficient_at_that_power_factor_microvolt_per_K": {"300 K": -38, "600 K": -69, "900 K": -91}, "with_a_coefficient_of_at_least_100_microvolt_per_K": {"highest_power_factor_over_relaxation_time_1e10_W_per_m_K2_s": {"300 K": 2.5, "600 K": 3.3, "900 K": 15}, "doping_at_that_power_factor_per_cm3": {"300 K": 1e+19, "600 K": 6e+19, "900 K": 4e+20}, "seebeck_coefficient_at_that_power_factor_microvolt_per_K": {"300 K": -155, "600 K": -101, "900 K": -100}}, "gap_of_these_bands_eV": 0.12}, "structure": {"cell": {"a": 4.212, "c": 60.521}, "sites": [["Bi", "3a", 0, 0, 0], ["Bi", "3a", 0, 0, 0.4959], ["Sb", "3a", 0, 0, 0.1018], ["Sb", "3a", 0, 0, 0.6058], ["Te", "3a", 0, 0, 0.1924], ["Te", "3a", 0, 0, 0.4069], ["Te", "3a", 0, 0, 0.9106], ["Se", "3a", 0, 0, 0.3023], ["Se", "3a", 0, 0, 0.6919], ["Se", "3a", 0, 0, 0.7984]], "relaxed_in": "r²SCAN+rVV10", "starting_structure": "a calculated one from the Materials Project"}, "ground_state": {"method": "r²SCAN+rVV10", "program": "dft", "energy_above_hull_meV_per_atom": 2, "magnetic_order": "none"}, "notes_on_the_results": {"notes": ["The undoped crystal's own electrons and holes change the coefficient by 10 μV/K or more up to 10¹⁹ per cm³ at 300 K, up to 10¹⁹ at 600 K and up to 10²⁰ at 900 K, and the second set's often at heavier doping and lower temperature too. Those values, of which some even have their sign reversed, hang on the gap, and on giving electrons and holes the same relaxation time. r²SCAN usually makes a gap too narrow. HSE06 gives these bands a gap of 0.06 eV.", "The bands have a gap of 0.12 eV, against a gap of 0.41 eV without spin–orbit coupling. A narrow gap or an overlap can change much with the method, and these results with it.", "The sums count the calculated bands' states within 1.2 eV of the band edges, with BoltzTraP2's limit on the Fermi function's argument (fd._FD_XMAX) set to 60. For the second set, our script finds the mean squared velocity at each energy in bins of 0.005 meV, on up to eight randomly shifted k-meshes.", "BoltzTraP2 interpolated the bands from 812 k-points that symmetry leaves distinct, and misses further points near the edges by about 2 meV. The crystal's lattice planes lie up to 20.2 Å apart, so each k-point near a band edge was put on a line of 16 across the zone, at right angles to those planes. As a check, the sums were repeated with lines of half as many, and with a Fourier series that is smoother from one line to the next, and on a coarser mesh of the interpolated bands, each time with other random shifts. That changes the given tables of Seebeck coefficients and conductivities by 4% or less, with a coefficient's size taken as at least 86 μV/K and at most 500.", "The undoped values hang on the gap, and the coefficient above all on the assumption that electrons and holes have the same relaxation time. At 300, 600 and 900 K the two sets disagree even in its sign, so the bands alone don't settle it.", "A null Seebeck coefficient at one doping is where the Fermi level would lie over 0.5 eV beyond the gap, which wasn't calculated.", "The highest power factor is sought among the dopings of 10¹⁷ to 10²¹ per cm³ that give the coefficient the carriers' own sign, and leave the Fermi level within 0.5 eV of the gap. At 300, 600 and 900 K it is still rising at one of those limits. At 300, 600 and 900 K its coefficient is under 100 μV/K in size, so the carriers' own conduction of heat would leave a poor thermoelectric."]}, "run_times": {"this_property": ["r²SCAN single point, 2 runs (10 atoms): 11 s (49 k-points) and 18 s (169 k-points) on 4 vCPUs (AMD EPYC).", "r²SCAN single point with band energies, 2 runs (10 atoms, 100 k-points): 8 s (bands at 3 k-points) and 15 s (bands at 55 k-points) on 4 vCPUs (AMD EPYC).", "r²SCAN+SOC single point with band energies, 4 runs (10 atoms, 64 k-points): from 19 s (bands at 8 k-points) to 52 s (bands at 73 k-points) on 16 vCPUs (AMD EPYC), summing to 2.1 min.", "r²SCAN+SOC single point with band energies, 3 runs (10 atoms, 64 k-points, bands at 235 k-points): 1.9 to 9.3 min each on 16 vCPUs (Intel Xeon), summing to 14 min.", "BoltzTraP2, band interpolation and Boltzmann transport, 4 runs (10 atoms, 20 bands): from 55 s to 64 s (both of those: 812 irreducible k-points) on 4 vCPUs, summing to 4.0 min.", "Together these used 4.6 vCPU-hours."]}}